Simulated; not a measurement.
{"formula": "Rb3Ho2SbTe6", "space_group": "C2/m", "property": "relaxed structure and formation energy", "method": {"name": "r²SCAN+rVV10", "program": "our DFT code"}, "notes": ["A learned potential took the relaxation's first steps, and DFT finished it. No distortion of lower symmetry was looked for, except any that an order of spins or orbitals brings, so the crystal may be unstable against one.", "The hull is built from a list of measured and predicted phases of these elements, in the same method. Most of those were relaxed by a learned potential and then loosely by DFT, which in a few left the potential's cell as it was.", "A label such as Rb1 counts that element's sites, in the structure's order.", "The formation energy is relative to bcc Rb, hcp Ho (taken without spin, though weak 5d moments would lower that metal by about 20 meV per atom in r²SCAN with 4f frozen), rhombohedral Sb and trigonal Te.", "Our list of phases has no other structure of this formula, so none was compared.", "Ho is calculated as trivalent, with its 4f electrons held in the core, so their moment and levels are left out. Its PAW file is pslibrary's, regenerated with an added f projector that was set by agreement with VASP.", "Holding 4f in the core leaves false steps in formation energy from one lanthanide to the next. The energy above the hull mostly cancels these steps. A frozen 4f shell overstates the lanthanides' contraction. In our r²SCAN tests against measured cells, insulators' volumes were typically 2% too large with Pr or Nd and 1 to 2% too small with Dy to Tm, against 0.5% too large with Y, La or Lu.", "The gap in r²SCAN+rVV10 is usually too narrow, but the 4f levels that are left out, above all Pr's and Tb's, can really lie inside a wide gap, and make the real one narrower still."], "structure": {"cell": {"a": 7.762, "b": 13.445, "c": 8.798, "beta": 107.1}, "sites": [["Rb", "2a", 0, 0, 0], ["Rb", "4g", 0, 0.3336, 0], ["Ho", "4h", 0, 0.1667, 0.5], ["Sb", "2d", 0, 0.5, 0.5], ["Te", "4i", 0.2328, 0, 0.6994], ["Te", "8j", 0.2333, 0.3332, 0.6995]], "relaxed_in": "r²SCAN+rVV10", "before_relaxation": {"source": "a calculated one from the Alexandria database", "space_group": "C2/m", "cell": {"a": 7.86, "b": 13.615, "c": 8.916, "beta": 107.09}, "sites": [["Rb", "2a", 0, 0, 0], ["Rb", "4g", 0, 0.3337, 0], ["Ho", "4h", 0, 0.1667, 0.5], ["Sb", "2d", 0, 0.5, 0.5], ["Te", "4i", 0.2319, 0, 0.6967], ["Te", "8j", 0.2325, 0.3332, 0.6968]]}}, "values": {"formation_energy_eV_per_atom": -1.295, "energy_above_hull_meV_per_atom": 2, "band_gap_eV": 2.12, "gap_is_direct": false, "least_direct_gap_eV": 2.26, "density_g_per_cm3": 5.58, "volume_Å3_per_atom": 36.56, "magnetic_order_without_4f_moments": "none", "dimensions_of_bonding": 3, "is_polar": false, "nearest_neighbours_Å": {"Ho–Te": 3.08, "Sb–Te": 3.08, "Rb–Te": 3.62}, "neighbours": {"Rb1": "6 Te at 3.62 Å [RbTe₆ octahedron, angles 77 to 103°]", "Rb2": "6 Te at 3.62 Å [RbTe₆ octahedron, angles 77 to 104°]", "Ho": "6 Te at 3.08 Å [HoTe₆ octahedron, angles 87 to 93°]", "Sb": "6 Te (2 at 3.08 and 4 at 3.09 Å) [SbTe₆ octahedron, angles 87 to 93°]", "Te1": "2 Ho at 3.08 Å, 1 Sb at 3.08 Å and 3 Rb at 3.62 Å", "Te2": "2 Ho at 3.08 Å, 1 Sb at 3.09 Å and 3 Rb at 3.62 Å"}, "lowest_mixture_of_other_formulas": [{"formula": "RbHoTe2", "space_group": "R-3m", "share_of_atoms": 0.667, "formation_energy_eV_per_atom": -1.641, "structure_is_by_analogy": true}, {"formula": "RbSbTe2", "space_group": "R-3m", "share_of_atoms": 0.333, "formation_energy_eV_per_atom": -0.606, "structure_is_by_analogy": true}], "energy_above_that_mixture_meV_per_atom": 2}, "notes_on_the_results": {"notes": ["Through its 6 Te, Ho shares edges with 3 Ho and 3 Sb. Through its 6 Te, Sb shares edges with 6 Ho. That count leaves out Rb.", "No moments survive from a start with parallel spins.", "The band gap is indirect, from a point near k = (0.22, 0, −0.11) to the zone-boundary point k = (0, 1, 0). The least direct gap lies at a point near k = (0, 0.44, 0). The calculation leaves out spin–orbit coupling, which may narrow its gap. In our tests on 257 tellurides, it took 0.2 eV off the gap in the median, and up to 0.6. Here k is in the reciprocal axes of the conventional cell.", "A further run with spin–orbit coupling gave no result, since in it the electrons did not reach self-consistency."], "on_the_method": {"known_error": "On compounds with a large volume per atom in our tests, it missed measured formation enthalpies by 0.06 eV per atom and volumes by 1.7% on average. Its competing phases and elements may have used any of our builds. Put on one zero, their energies agreed within 0.13 meV per atom in nine of ten, but about one magnetic run in fifty ended in another state."}}, "run_times": {"relaxation_and_ground_state": ["The learned potential PET-OMat, first guess at the structure, which DFT may not use (12 atoms): 6 s on 4 vCPUs (Intel Xeon).", "Our DFT code, r²SCAN+rVV10 single point (12 atoms, 3×3×3 k-mesh, spin-polarised): 34 s on 4 vCPUs (Intel Xeon).", "Our DFT code, r²SCAN+rVV10 relaxation, 2 runs (12 atoms): 15 s (3×3×3 k-mesh, 6 steps) and 18 s (100 k-points, 2 steps) on 16 vCPUs (Intel Xeon).", "Our DFT code, r²SCAN+rVV10 single point with band energies, 3 runs (12 atoms, 3×3×3 k-mesh): from 13 s (bands at 24 k-points) to 31 s (bands at 77 k-points) on 16 vCPUs (Intel Xeon), summing to 68 s."]}}